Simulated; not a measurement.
{"formula": "SrWO4", "space_group": "P4/nbm", "property": "point defect", "of": {"defect": "Nb on W's site"}, "method": {"name": "HSE06 supercell at one k-point, with the atoms held where r²SCAN left them after a search in PBEsol, and corrected for its size", "program": "VASP 6.6.1, with our DFT code for the band gap and the permittivities, and pydefect 0.10.1 for the correction"}, "notes": ["Charges from +1 to −1 were calculated, in a supercell of 48 atoms whose images lie 9.7 Å apart. There, at one mean-value k-point, away from Γ, VASP relaxed twelve defect structures with PBEsol, and then, with r²SCAN, the best at each charge that the defect held. A relaxation stops, often at its first step in the second functional, once it is predicted to gain under 4 meV more in the first or 8 meV in the second, and that gain is counted. One that runs out of steps may have up to 50 meV left. The size correction (after Kumagai and Oba) uses a static permittivity of 8.8 to 9.4 by axis.", "Where Nb has a partly filled d or f shell, its levels are less sure, since its structures and spins come from semilocal functionals, and a hybrid too can misplace such a shell.", "This Nb has no valence electron left to give once the defect's charge is −1, so at +1 the further holes are on the host's atoms. Only the nearest neighbours are listed, so longer bonds may be left out.", "In such a compound of W, HSE06's gap may be too wide as well as too narrow, and the levels' depths err with it.", "The remaining notes are on the crystal's structure and ground state.", "In a wide-gap oxide of Ti, V, Nb, Ta, Mo or W, the gap in r²SCAN is typically 0 to 15% below the measured edge of absorption, by our tests."], "values": {"host_band_gap_eV": 5.34, "stable_charges": [1, -1], "transition_levels": [{"charges": "+1/-1", "above_valence_band_eV": 1.79, "below_conduction_band_eV": 3.55}]}, "structure": {"origin_choice": 2, "cell": {"a": 5.864, "c": 5.079}, "sites": [["Sr", "2a", 0.25, 0.25, 0], ["W", "2d", 0.75, 0.25, 0.5], ["O", "8m", 0.0825, 0.9175, 0.2777]], "relaxed_in": "r²SCAN", "starting_structure": "a guess, made by putting other elements into another crystal's structure, and relaxing or resizing it with learned potentials"}, "ground_state": {"method": "r²SCAN", "program": "our DFT code", "energy_above_hull_meV_per_atom": 46, "magnetic_order": "none"}, "notes_on_the_results": {"notes": ["VASP then ran HSE06 on three of the defect's structures and on the perfect cell, with the atoms held. Those are the states that were stable in r²SCAN or might become so, with any other spin that lay lowest in PBEsol but that neither of the two could hold, and the hybrid hasn't tested any other charge. The valence-band top is the perfect cell's highest level, moved by r²SCAN's step from its k-point to the true top, and the gap of 5.3 eV is HSE06's by our DFT code. These values leave out spin–orbit coupling, which narrows the ground state's gap by 0.03 eV.", "As the Fermi level rises through the gap, the defect's charge goes from +1 to −1. (+1/−1) lies 1.79 eV above the valence-band top and 3.55 eV below the conduction-band bottom. It takes more than one electron at once (negative U), and there the charge 0 lies 0.35 eV higher.", "Counting from the valence-band top, the study from r²SCAN's energies, in the same gap, has (+1/−1) at 1.64 eV.", "At a charge of −1, it has 4 O at 1.87 to 1.93 Å, where W had 4 O at 1.79 Å. At a charge of +1, it has 4 O at 1.82 to 2.05 Å, where W had 4 O at 1.79 Å, and lies 0.4 Å off the site, and 4 O atoms have moved 0.7 to 0.8 Å off their sites, and two O have formed a bond of 1.48 Å.", "The remaining notes are on the crystal's structure and ground state.", "The crystal's relaxation began in space group P2/c with 12 atoms in the primitive cell, and ended within 0.03 Å of the higher symmetry of space group P4/nbm.", "The crystal lies 46 meV per atom above another structure of this formula, one from the Materials Project in space group I4_1/a."], "on_the_method": {"known_error": "Only two deep acceptors' levels were checked, which were 0.06 and 0.13 eV deeper than measured."}}, "run_times": {"this_property": ["Our DFT code, r²SCAN single point (12 atoms, 48 k-points): 6 s on 4 vCPUs (AMD EPYC).", "Our DFT code, HSE06 single point with band energies (12 atoms, 36 k-points, bands at 1 k-point): 20 s on 16 vCPUs (AMD EPYC).", "Our DFT code, r²SCAN single point with band energies (12 atoms, 108 k-points, bands at 4 k-points): 7 s on 4 vCPUs (AMD EPYC).", "Our DFT code, r²SCAN DFPT Γ-point phonons, permittivity and Born charges with their ground state (12 atoms, 48 k-points, further k-points of its own for the field's response): 15 s on 16 vCPUs (AMD EPYC).", "pydefect, finite-size charge corrections, 12 runs: 2 to 3 s each on 4 vCPUs (AMD EPYC), summing to 29 s.", "Its runs, timed or not, include those on the perfect crystal, and the semilocal search for the defect's structures."]}}